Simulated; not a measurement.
{"formula": "SrZn(OH)4·H2O", "space_group": "P-1", "property": "lattice thermal conductivity", "of": {"temperature_K": 300}, "method": {"name": "the phonons' Boltzmann equation with three-phonon, four-phonon and isotope scattering, and wave-like tunnelling between branches, on forces from r²SCAN", "program": "The DFT code, phono3py 4.13 and FourPhonon 1.3, with our own scripts for the force constants", "known_error": "In our tests near 300 K, some in PBEsol, crystals that were too anharmonic for this method or had imaginary modes came out at 0.3 to 4 times the measured value."}, "notes": ["The crystal is taken as perfectly ordered, and any mixing of its elements on one kind of site, as in a solid solution, would usually lower the conductivity, and greatly if their masses differ widely.", "Wavevectors q are in the reciprocal axes of the conventional cell.", "The remaining notes are on the crystal's structure and ground state.", "The gap in r²SCAN is typically 20 to 30% too narrow, by our tests."], "caution": "Some of these results are doubtful; see the notes after them.", "structure": {"cell": {"a": 6.166, "b": 6.324, "c": 7.764, "alpha": 74.98, "beta": 65.69, "gamma": 71.86}, "sites": [["Sr", "2i", 0.058, 0.4071, 0.2523], ["Zn", "2i", 0.4049, 0.7608, 0.23], ["O", "2i", 0.1771, 0.7861, 0.106], ["O", "2i", 0.1829, 0.8961, 0.7098], ["O", "2i", 0.247, 0.3256, 0.9091], ["O", "2i", 0.2805, 0.5144, 0.4307], ["O", "2i", 0.3341, 0.0324, 0.3393], ["H", "2i", 0.0511, 0.017, 0.7782], ["H", "2i", 0.1813, 0.1985, 0.9255], ["H", "2i", 0.236, 0.8129, 0.9682], ["H", "2i", 0.234, 0.9575, 0.5692], ["H", "2i", 0.4194, 0.3987, 0.4448], ["H", "2i", 0.49, 0.0598, 0.3182]], "relaxed_in": "r²SCAN", "starting_structure": "a calculated one from the Materials Project"}, "values": {"conductivity_W_per_m_K": null}, "ground_state": {"method": "r²SCAN", "program": "dft", "energy_above_hull_meV_per_atom": 0, "magnetic_order": "none"}, "notes_on_the_results": {"notes": ["The conductivity isn't settled, since the calculation gives its phonons a mean width of 32.0% of their frequencies, counting none as over 100%, which is too wide for the method, whose limit is 8%. That width may be the method's error, since the crystal has stiff bonds, with phonons up to 3800 cm⁻¹, and where such bonds swing, as in a molecular ion, this method can overstate four-phonon scattering. Without four-phonon scattering, whose calculated rates are unsure once they are so high, the mean width would be 3.6%. The fitted force constants give no imaginary phonon.", "The solution itself came to 1.52 W/(m K), as a mean over directions. That and the figures below may be far off, and count as no values. In our tests, crystals that were too anharmonic mostly came out at 0.4 to 0.9 times their measured conductivities, but CuI at 4 times. The force constants were fitted to the forces in 142 randomly displaced supercells, with Born charges found by perturbation theory with r²SCAN.", "By direction, the solution came to 1.60 W/(m K) along a, 1.43 along b and 1.43 along c, and its principal values are 1.39, 1.47 and 1.70. The lowest lies 34° from b.", "The heat capacity is 2.40 MJ/(m³ K). In displacements as large as classical thermal motion's, the cubic forces are 23% of the harmonic ones. The strongest bonds set that figure, which says little of a loosely held atom. Over all the modes, most of which carry little heat, the phonons' widths are on average 32.0% of their frequencies, and would be 3.6% without four-phonon scattering. Four-phonon collisions make 72% of the scattering of those that carry the heat.", "Half of the heat is carried by phonons below 45 cm⁻¹, and nine tenths below 131, in a spectrum that reaches 3800 and whose widest gap runs from 1675 to 2862. Half is carried by free paths of over 5.0 nm, in modes that hold 0.65% of the heat capacity. Half is carried by phonons that are faster than 2.1 km/s, and half by those that live longer than 2.0 ps. These medians follow whichever modes still carry the heat, so more scattering can raise them.", "By frequency, in steps of 20 cm⁻¹ from zero, the shares of the heat are 16, 24, 29, 10, 5, 4, 5, 2 and 2%, with 4% above 180. By branch, counted from the lowest at each wavevector, the first 6 carry 21, 28, 23, 3, 6 and 1%, and the other 72 together 17%.", "These are the 8 modes with the largest shares of the heat on this mesh of 245 wavevectors, each with its number of equivalent wavevectors, its frequency, speed and lifetime, and their joint share: branch 3 at q = (0, 0, 1/5), ×2, 45 cm⁻¹, 4.2 km/s, 3.4 ps, 3.9%; branch 2 at q = (1/7, 0, 1/7), ×2, 19 cm⁻¹, 2.3 km/s, 12 ps, 3.4%; branch 1 at q = (0, 0, 1/5), ×2, 16 cm⁻¹, 2.0 km/s, 12 ps, 3.0%; branch 3 at q = (0, 1/7, 1/5), ×2, 52 cm⁻¹, 4.0 km/s, 3.4 ps, 3.0%; branch 2 at q = (0, 0, 1/5), ×2, 20 cm⁻¹, 2.0 km/s, 11 ps, 2.7%; branch 3 at q = (0, 1/7, 0), ×2, 32 cm⁻¹, 4.2 km/s, 2.7 ps, 2.6%; branch 1 at q = (0, 1/7, 0), ×2, 16 cm⁻¹, 2.2 km/s, 9.9 ps, 2.6%; branch 3 at q = (1/7, 0, −2/35), ×2, 44 cm⁻¹, 3.6 km/s, 2.8 ps, 2.3%. The modes nearest Γ also stand for the longer waves that the mesh misses, so their shares, and those of the lowest frequencies, depend on the mesh. The four-phonon rates are sampled at random, so the lifetime and share of a mode that is scattered mostly that way can be far off.", "It would be 102% higher without four-phonon scattering, the same with one isotope of each element, and the same by relaxation times, which treat every collision as resisting the flow. Tunnelling between modes gives 75% of it, or 1.1 W/(m K), which is left out of the shares of the heat above. Our own correction for the longest sound waves, which phono3py's mesh samples poorly, gives 5% of the conductivity. In grains of 100 nm, whose walls scatter every phonon, it is 1.49 W/(m K), or 98% as much. That includes 1.1 W/(m K) of tunnelling, which was calculated again with the walls' scattering added to the modes' widths. Of the heat in those grains, tunnelling aside, half is carried below 45 cm⁻¹ and nine tenths below 133, and the lowest three branches carry 70%. With tunnelling, the conductivity within such a grain is 1.58 W/(m K) along a, 1.41 along b and 1.39 along c. Tunnelling isn't calculated again for the mean values without four-phonon scattering and with one isotope of each element, but is held at 1.1 W/(m K).", "By the fitted force constants, the lowest optical mode at Γ is 54 cm⁻¹, moving the atoms mostly along b, with 36% of its kinetic energy on Zn, 36% on Sr and 26% on O; and the lowest mode of the waves that double the cell, at q = (0, 0, 1/2), is 34 cm⁻¹, moving the atoms mostly along b, with 38% of its kinetic energy on Sr, 31% on Zn and 29% on O. Under 40 cm⁻¹ the fit can be off by tens of cm⁻¹, and can hide a weak instability. A mode can be low because its atoms are heavy, so these shares needn't show which atom is held most loosely.", "At 300 K its phonons are strongly damped. Heat then also shifts their frequencies, which is left out, and can change the value by a third or more. The widths and the four-phonon share may be too high, and the conductivity too low, since the crystal has stiff bonds, with phonons up to 3800 cm⁻¹, and where such bonds swing, as in a molecular ion, this method can overstate four-phonon scattering. Hydrogen's zero-point motion is large, and its effect on the force constants is left out. In our test, r²SCAN gave LiH 1.5 times its measured conductivity, and NaH 3 times a pressed pellet's.", "A separate calculation of its harmonic spectrum, by frozen waves, found no imaginary mode at its own wavevectors."]}, "run_times": {"this_property": ["Drawing of randomly displaced supercells: 6 s on 4 vCPUs (AMD EPYC).", "r²SCAN single point, 124 runs: from 6 s (104 atoms, 4 k-points) to 17 s (130 atoms, 2×2×2 k-mesh) on 16 vCPUs (AMD EPYC), summing to 21 min.", "r²SCAN single point, 22 runs: from 15 s (78 atoms, 4 k-points) to 18 s (104 atoms, 2 k-points) on 4 vCPUs (AMD EPYC), summing to 6.0 min.", "r²SCAN DFPT permittivity and Born charges with their ground state (26 atoms, 48 k-points, further k-points of its own for the field's response): 23 s on 16 vCPUs (AMD EPYC).", "phono3py and FourPhonon, phonon Boltzmann transport with three-phonon scattering and randomly sampled four-phonon processes, after a fit of force constants to given forces (26 atoms, 245 three-phonon q-points): 26 min on 16 vCPUs (AMD EPYC).", "Together these used 13 vCPU-hours."]}}